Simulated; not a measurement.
{"formula": "AgAu2Cd4", "space_group": "R-3m", "property": "optical response and colour of a metal", "method": {"name": "r²SCAN", "program": "dft", "known_error": "In our tests on 21 metals, its reflectance near 633 nm missed the measured one by 4 percentage points in the median, but by 19 to 28 in copper, TiN and AuAl₂, and in an earlier test by 38 in VN."}, "notes": ["The spectrum is that of independent particles, without local fields or spin–orbit coupling. The free electrons' damping isn't calculated, but taken as 0.1 eV. The transitions between bands are smeared by 0.1 eV, and their lifetimes, which would smooth peaks and dips, are left out.", "A reflectance is a flat surface's at normal incidence, and the colour is that of its mirror reflection in daylight. They and ε are means over polarisations. The film is free-standing and has that mean ε, and the sunlight is AM1.5G. The sphere is far smaller than the wavelength, and a value for a range is a mean over photon energy. The dip is the lowest clear local minimum from 390 to 750 nm, and its place is only rough.", "r²SCAN puts the filled d bands of Au too high, so any transitions from them begin too low, in a true metal by some tenths of an eV.", "The lowest plasmon is taken as the first energy at which ε₁ rises through zero with an ε₂ under 2, or under 5 if that zero is sharp. The strongest peak of energy loss can lie far higher."], "structure": {"cell": {"a": 4.688, "c": 22.528}, "sites": [["Ag", "3a", 0, 0, 0], ["Au", "6c", 0, 0, 0.2518], ["Cd", "6c", 0, 0, 0.1286], ["Cd", "6c", 0, 0, 0.3817]], "relaxed_in": "r²SCAN", "starting_structure": "a calculated one from the Alexandria database"}, "values": {"unscreened_plasma_energy_of_free_electrons_eV": 7.17, "least_unscreened_plasma_energy_over_polarisations_eV": 6.35, "polarisation_of_plasmon_and_onset": "across c", "lowest_plasmon_eV": 6.97, "interband_onset_eV": null, "reflectance_percent": {"450 nm": 57, "550 nm": 75, "633 nm": 87, "650 nm": 88}, "permittivity_at_633_nm": {"ε1": -18, "ε2": 5.8}, "dip_in_reflectance": {"wavelength_nm": 480, "reflectance_percent": 56}, "interband_ε2": {"0.5 eV": 113, "0.75 eV": 67, "1 eV": 31, "1.25 eV": 22, "1.5 eV": 13, "2 eV": 4.8, "3 eV": 11, "5 eV": 2.8}, "plasmonic_quality_−ε1/ε2_at_633_nm": 3.1, "colour_CIELAB": {"L*": 89, "a*": 8, "b*": 15, "C*": 17}, "sunlight_absorbed_by_an_opaque_piece_percent": 19, "daylight_through_a_10_nm_film_percent": 45, "width_of_hyperbolic_range_eV": 0.0, "absorption_of_a_small_sphere_in_water_um2_per_um3": {"400 to 700 nm": 20, "700 to 1350 nm": 1.5}, "mean_interband_ε2_from_800_to_2500_nm": 44}, "ground_state": {"method": "r²SCAN", "program": "dft", "energy_above_hull_meV_per_atom": 0, "magnetic_order": "none"}, "notes_on_the_results": {"notes": ["The free electrons' plasma energy is 7.17 eV (7.5 across c and 6.4 along c). The plasmon is given for light polarised across c, where the crystal conducts best. With the transitions between bands, the lowest plasmon lies at 6.97 eV, where that polarisation's ε₁ rises through zero and ε₂, with the free electrons' part, is 1.6. By axis, the lowest plasmons are: 6.97 eV across c and 6.93 eV along c.", "Up to 8 eV, the mean ε₂ of the transitions between bands has a local peak of 11 at 2.9 eV. For light polarised across c, the ε₂ of the transitions between bands is already over 1 at 0.3 eV, the lowest energy that is looked at, so no onset is given. A clear window, in which it stays under 1 just above the plasmon, is looked for only where the plasmon lies under 5 eV.", "Between 0.5 and 5 eV, a small sphere of it in water absorbs with its most prominent peak at 2.34 eV, where its cross-section for each volume is 31 μm² per μm³ and ε is −5.2 + 6.4i for the polarisation that absorbs most. By 5 eV that cross-section has risen further, to 155. The sphere's plasmon needs ε₁ near −3.5 and a small ε₂."]}, "run_times": {"this_property": ["r²SCAN single point with independent-particle optics (7 atoms, 500 k-points, 112 bands, k·p interpolation between the k-points): 97 s on 4 vCPUs (Intel Xeon)."]}}